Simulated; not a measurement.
{"formula": "Fe2Pd6B", "space_group": "Fm-3m", "property": "Bader charges", "method": {"name": "r²SCAN, with Bader's analysis of the density", "program": "our DFT code", "known_error": "In our tests on over 100 crystals, our DFT code's and VASP's mean charges of an element differed by 0.01 e in the median, and by about 0.3 e at most, in perchlorates, where our DFT code's match a calculation with all the electrons."}, "notes": ["A Bader charge is not an oxidation state: in a salt it's usually smaller, and in an alloy it also counts how the atoms share the space.", "Our own script averages the atoms' charges, and gives any maximum of the density on a bond between two like atoms of a non-metal or metalloid to those atoms.", "Electrons between the atoms, as in an electride, count as an atom's unless the density has a maximum there.", "The remaining notes are on the crystal's structure and ground state.", "r²SCAN puts the magnetic metals Cr, Fe and Co too low in energy beside many of their compounds, so one that has been made can seem unstable, most of all where that element is among its competing phases.", "r²SCAN can give a metal moments that are too large, or that the real one lacks, and can choose the wrong order."], "caution": "The crystal's structure or ground state is in some doubt; see the notes after the results.", "structure": {"cell": {"a": 7.951}, "sites": [["Fe", "8c", 0.25, 0.25, 0.25], ["Pd", "24e", 0.2564, 0, 0], ["B", "4a", 0, 0, 0]], "relaxed_in": "r²SCAN", "starting_structure": "a calculated one from the Alexandria database"}, "values": {"mean_charges_e": {"Fe": 0.82, "Pd": -0.34, "B": 0.4}, "mean_basin_volumes_Å3": {"Fe": 11.8, "Pd": 16.1, "B": 5.3}}, "ground_state": {"method": "r²SCAN", "program": "our DFT code", "energy_above_hull_meV_per_atom": 33, "magnetic_order": "antiferromagnetic"}, "notes_on_the_results": {"notes": ["The remaining notes are on the crystal's structure and ground state.", "In its magnetic order, a distortion strains the crystal by up to 0.9% and shifts atoms by up to 0.01 Å, which is averaged out in the structure that is given."]}, "run_times": {"this_property": ["Our DFT code, r²SCAN single point with Bader charges (18 atoms, 384 k-points, spin-polarised): 45 s on 16 vCPUs (AMD EPYC)."]}}